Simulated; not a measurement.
{"step": "TaCp(CO)4* → Ta(CO)4* + (Cp)*", "abbreviations": {"Cp": "cyclopentadienyl, C5H5"}, "face": "Al₃Ta(110)", "about": "Part of a network of reactions for the thermal atomic layer deposition of Al3Ta on itself. The slab was cut from the crystal at rev-vdW-DF2's lattice (a = 3.846, c = 8.550 Å), and is 8.1 Å thick, with its lowest 57% of atoms held and Al outermost. In rev-vdW-DF2 it had the lowest surface energy of 23 endings of 9 low-index faces that aren't polar, each in its smallest cell, at chemical potentials midway between those of the film's equilibria with its two neighbouring solids. In rev-vdW-DF2's tests of this slab with Cl, CO and an adatom, a finer k-mesh than the energies' moved an energy of adsorption by up to 0.01 eV (0.7%), a wider cell (where the site was the same) by 0.01 eV (0.6%), and more held layers by 0.04 eV (2.3%), where the percentages are of those energies' mean size.", "method": "Plane-wave PAW DFT in our DFT code. rev-vdW-DF2 made the structures and vibrations, from starts that learned potentials proposed, and r²SCAN+rVV10, optB88-vdW and RPBE are single points on those structures. optB88-vdW is close kin to rev-vdW-DF2, so their agreement shows little, and RPBE has no dispersion, so it binds large fragments too weakly. A star marks what is adsorbed. Each fragment is alone in its cell on a clean face, where a film that grows is crowded and rough. Energies are electronic, with no zero-point energy unless they say so. The slab is Al88Ta24, with its lowest 64 atoms held, in a cell of 1.86 nm² by 27.5 Å, with a dipole correction. Its k-mesh is 2×2 shifted for structures and 3×3 shifted for energies, which are extrapolated from a Gaussian smearing of 0.2 eV. Each energy had a search for lower electronic states. rev-vdW-DF2's also tested for a magnet, and the other methods have spin only where it found one. Wavenumbers are with the slab held still, so by the reduced mass the stretch of a bond to one of its atoms is too low, by up to about half where that atom is much the lighter. Reactants and products are each at their lowest found, and apart, from runs that aren't among those timed here. For a metal complex that any cycle doses, a whole silane, H2, O2, O3 and N2O, that is only among the forms in which it lands from the gas. Free molecules and solids were relaxed in rev-vdW-DF2 too, in cells and meshes of their own, and each method has one cutoff for them and the slab. Atoms count as bonded within 1.22 times the sum of their covalent radii plus 0.1 Å, and hollows of different stacking aren't told apart.", "search": "The learned potential PET-MAD began 32 scans, and refined the lowest, which it also tried at 24 other places. Another learned potential climbed from 32 copies of the lowest tops. DFT tried 4 of the lowest paths, and a lower one may exist. Moves between sites and conformers are taken to be faster than the step. One calculator jumped between all these structures, which is the likely cause of any warning on its trajectory's energy.", "known_errors": ["Against 15 barriers of small molecules on Ru, Rh, Ir and NiAl, derived from measurements (three are those of functionals that match molecular beams, one of them RPBE), the mean absolute error was 0.41 eV (46% of the mean size) in rev-vdW-DF2, 0.50 (55%) in r²SCAN+rVV10, 0.35 (39%) in optB88-vdW and 0.16 (18%) in RPBE. On average rev-vdW-DF2 put the 7 from the gas 0.56 eV (77%) too low, the 5 splittings on the surface 0.29 eV (31%) too low and the 3 recombinations 0.28 eV (22%) too high. In rev-vdW-DF2, 29 differences between them of over 0.2 eV (0.87 on average) were 58% off, and 86% had the right sign. So rev-vdW-DF2 missed our pass mark (0.2 eV and 25%, with differences under 50% off and 85% right in sign). RPBE met it. Trends between faces are barely tested. No measured case had a halogen, a precursor or a large ligand, or was on Mo or a silicide.", "In all 26 whole reactions that were checked against tabulated enthalpies (of metal halides, carbonyls and RuO₄), all four methods put the way from the gaseous precursor to the film too far uphill, by a mean 1.6 to 1.9 eV a molecule (47% to 57% of the mean size). Their spread doesn't show this error, and how it's shared among the steps is unknown.", "A random 162 steps were searched again on PET-MAD alone, about three times as hard and from another seed. In rev-vdW-DF2 its top was over 0.1 eV lower (about 14% of a typical barrier) in 24, and that much higher in 11. Only 10 of the lower ones were converged saddles that lead to the products, and those were at most 0.5 eV lower.", "As a test of the program alone, VASP made r²SCAN+rVV10 single points on the same structures for 1099 steps of smaller fragments without spin. Its barriers differed from our DFT code's by a mean 0.004 eV (0.6% of their mean size), and by at most 0.03."], "outcome": "The top is a saddle that was converged on DFT's forces, with a negative curvature along its mode. DFT relaxations from its two sides gave the structures before and after it. Those could stop at 0.05 eV/Å, so either may be a shelf and no true minimum.", "top_above_the_reactants_eV": {"rev-vdW-DF2": 0.75, "r²SCAN+rVV10": 0.91, "optB88-vdW": 0.64, "RPBE": 0.57, "range": "0.34 eV, 47% of their mean size (0.27 eV without RPBE)"}, "top_above_the_free_molecule_eV": {"rev-vdW-DF2": -0.1, "r²SCAN+rVV10": -0.02, "optB88-vdW": -0.25, "RPBE": 1.69, "range": "1.94 eV, 377% of their mean size (0.23 eV without RPBE)", "signs": "differ, but only by RPBE's"}, "reaction_energy_eV": {"rev-vdW-DF2": -1.1, "r²SCAN+rVV10": -1.06, "optB88-vdW": -1.07, "RPBE": -1.45, "range": "0.39 eV, 33% of their mean size (0.04 eV without RPBE)", "signs": "agree"}, "rates": {"about": "By transition-state theory, at kT/h over the highest in free energy of the top and the two sides, with no tunnelling, diffusion or count of equivalent paths. Where two fragments meet, a constant is per site, and is to be multiplied by both coverages. The adsorbate's atoms vibrate harmonically on a rigid slab, with imaginary modes and those under 50 cm⁻¹ raised to that, which understates the entropy of what is loosely bound.", "°C": [200, 300, 400], "forward": {"rev-vdW-DF2_zero_point_change_to_the_top_eV": -0.09, "rev-vdW-DF2_prefactor_over_the_top_at_300_°C_per_s": "1.5e+13", "log10_rate_constant_per_s": {"rev-vdW-DF2": [6.0, 7.3, 8.3], "r²SCAN+rVV10": [4.3, 5.9, 7.1], "optB88-vdW": [7.3, 8.3, 9.1], "RPBE": [8.0, 9.0, 9.6], "range": [3.7, 3.1, 2.5], "range_without_RPBE": [3.0, 2.4, 2.0]}}, "backward": {"rev-vdW-DF2_zero_point_change_to_the_top_eV": -0.06, "rev-vdW-DF2_prefactor_over_the_top_at_300_°C_per_s": "2.8e+12", "log10_rate_constant_per_s": {"rev-vdW-DF2": [-6.6, -3.3, -0.9], "r²SCAN+rVV10": [-8.0, -4.4, -1.9], "optB88-vdW": [-5.1, -2.0, 0.2], "RPBE": [-8.4, -4.8, -2.2], "range": [3.3, 2.8, 2.4], "range_without_RPBE": [2.9, 2.4, 2.1]}}, "from_the_gas": {"about": "Of an ideal gas that is trapped at every collision, and then either leaves or takes this step, on 15 sites a nm².", "collisions_per_site_and_s_at_10_Pa": [4300.0, 3900.0, 3600.0], "log10_chance_per_collision": {"rev-vdW-DF2": [-3.7, -3.9, -4.0], "r²SCAN+rVV10": [-4.5, -4.6, -4.6], "optB88-vdW": [-2.1, -2.6, -2.9], "RPBE": [-22.8, -19.7, -17.4], "range": [20.7, 17.1, 14.5], "range_without_RPBE": [2.4, 2.0, 1.7]}}}, "in_rev-vdW-DF2": {"apart": {"TaCp(CO)4*": "Ta to 2 Al and 1 Ta; C to 2 Al and 1 Ta; O to 2 Al", "Ta(CO)4*": "Ta to 5 Al and 1 Ta; C to 2 Al and 1 Ta; O to 1 Al", "(Cp)*": "C to 1 Al (×2)"}, "along_the_path": {"before": {"eV_against_the_top_on_the_structures_mesh": -0.74, "parting_Ta1–C4_Å": 2.42, "bonded": "Ta to 2 Al and 1 Ta; C to 2 Al and 1 Ta; O to 2 Al"}, "top": {"eV_against_the_top_on_the_structures_mesh": 0.0, "parting_Ta1–C4_Å": 2.61, "bonded": "Ta to 2 Al and 1 Ta; C to 2 Al and 1 Ta; O to 2 Al"}, "after": {"eV_against_the_top_on_the_structures_mesh": -0.83, "parting_Ta1–C4_Å": 4.13, "bonded": "Ta to 2 Al and 1 Ta; C to 1 Al (×2); C to 2 Al and 1 Ta; O to 2 Al"}}, "at_the_top": {"bonds_to_the_slab_Å": {"Ta1–Al(s)": [2.7, 2.7], "Ta1–Ta(s)": [3.31], "C14–Ta(s)": [2.25], "C14–Al(s)": [2.3, 2.31], "O15–Al(s)": [1.91, 1.91]}, "own_bonds_Å": {"Ta1–C4": 2.61, "C2–C4": 1.45, "C4–C6": 1.45, "C6–C8": 1.39, "C2–C10": 1.39, "C8–C10": 1.44, "Ta1–C12": 2.09, "C12–O13": 1.15, "Ta1–C14": 2.03, "C14–O15": 1.45, "Ta1–C16": 2.11, "C16–O17": 1.17, "Ta1–C18": 2.11, "C18–O19": 1.17}, "bader_charge_e": -2.52, "bader_charges_e": {"Ta1": 1.33, "C2": -0.06, "C4": -0.22, "C6": -0.06, "C8": -0.12, "C10": -0.12, "C12": 0.83, "O13": -1.1, "C14": -0.66, "O15": -1.38, "C16": 0.62, "O17": -1.14, "C18": 0.63, "O19": -1.14}, "work_function_eV": {"clean": 4.01, "with_it": 4.63}, "d_band_centre_of_the_bonded_atoms_when_clean_eV": 0.47, "largest_move_of_a_slab_atom_Å": 0.19, "wavenumbers_cm-1": "39i 29 43 60 67 68 78 79 83 85 88 116 130 140 225 308 309 351 362 372 376 386 405 408 417 446 460 498 526 595 597 609 663 713 794 807 841 842 892 971 988 1032 1043 1101 1223 1295 1353 1390 1422 1839 1866 1975 3033 3050 3063 3133 3136", "structure_Å": "Ta1 0.00 0.00 2.04; C2 -0.90 -3.05 3.20; H3 0.08 -3.47 3.39; C4 -1.31 -1.70 3.53; H5 -0.87 -1.15 4.36; C6 -2.72 -1.62 3.22; H7 -3.37 -0.76 3.42; C8 -3.15 -2.86 2.75; H9 -4.19 -3.15 2.62; C10 -2.02 -3.75 2.74; H11 -2.06 -4.83 2.60; C12 0.82 1.07 3.63; O13 1.33 1.74 4.42; C14 1.10 1.39 1.04; O15 1.98 2.51 1.33; C16 -1.70 1.17 2.46; O17 -2.60 1.82 2.82; C18 1.55 -1.36 2.47; O19 2.40 -2.08 2.83; Ta(s) 0.66 0.84 -1.10; Al(s) 0.36 -1.85 0.10; Al(s) -1.88 -0.10 0.10; Al(s) 0.91 3.46 0.06; Al(s) 3.16 1.70 0.06"}}, "notes": ["Whatever has over nine atoms other than H is in a wider cell than the rest. Each energy is taken against its own cell's clean slab.", "In RPBE the reactant lies above the free molecule at this structure, so that method's rates here mean little."], "run_times": ["a search for a fragment's poses with the learned potential PET-MAD (131 atoms): 2,718 s on 16 vCPUs (Intel Xeon).", "a search for a step's saddles with the learned potential PET-MAD (131 atoms): 2,401 s on 16 vCPUs (AMD EPYC).", "rev-vdW-DF2 search for a saddle and its ends in our DFT code, with the learned potential PET-MAD choosing the steps, 2 runs (131 atoms): 1,168 to 7,799 s each on 16 vCPUs (AMD EPYC, Intel Xeon).", "rev-vdW-DF2 relaxation of a slab in our DFT code (112 atoms): 74 s on 16 vCPUs (AMD EPYC).", "rev-vdW-DF2 single point on a slab in our DFT code, with a search for lower electronic states, 2 runs (112 atoms): 42 to 577 s each on 16 vCPUs (AMD EPYC).", "r²SCAN+rVV10 single point on a slab in our DFT code, with a search for lower electronic states, 2 runs (112 to 131 atoms): 257 to 264 s each on 16 vCPUs (AMD EPYC).", "optB88-vdW single point on a slab in our DFT code, with a search for lower electronic states, 2 runs (112 to 131 atoms): 103 to 175 s each on 16 vCPUs (AMD EPYC, Intel Xeon).", "RPBE single point on a slab in our DFT code, with a search for lower electronic states, 2 runs (112 to 131 atoms): 84 to 89 s each on 16 vCPUs (AMD EPYC, Intel Xeon).", "searches for saddles and their ends with a learned potential, and not DFT (131 atoms): 42 s on one shared H100.", "a run of our DFT code that needed more memory (131 atoms): 209 s on 16 vCPUs (AMD EPYC).", "rev-vdW-DF2 single point on a slab in our DFT code, with a search for lower electronic states (131 atoms): 612 s on 32 vCPUs (Intel Xeon).", "rev-vdW-DF2 force constants of an adsorbate by finite differences in our DFT code, 4 runs (131 atoms): 886 to 1,864 s each on 16 vCPUs (AMD EPYC, Intel Xeon)."]}